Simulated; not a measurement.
{"formula": "P2O5", "space_group": "Pnma", "property": "lattice thermal conductivity", "of": {"temperature_K": 600}, "method": {"name": "the phonons' Boltzmann equation with three-phonon, four-phonon and isotope scattering, and wave-like tunnelling between branches, on forces from r²SCAN+rVV10", "program": "The DFT code, phono3py 4.13 and FourPhonon 1.3, with our own scripts for the force constants", "known_error": "In our test of r²SCAN+rVV10 near 300 K on 14 crystals of layers or chains, and none of molecules, it was typically a factor of 1.4 from the measured value, and mostly too high."}, "notes": ["The conductivity is a mean over directions, for the perfect lattice as it is at 0 K, whether or not that survives to this temperature.", "The force constants were fitted to the forces in 50 randomly displaced supercells, with Born charges found by perturbation theory with r²SCAN.", "Across weak bonds the value is the least sure: in three layered crystals, other random supercells moved it by 11 to 24%, and the ratio of the best direction to the worst by up to 37%.", "The strongest bonds set the cubic forces' share, which says little of a loosely held atom.", "The carriers' medians are weighted by the heat that each mode carries, and that of the free path needn't be the product of the other two. These medians follow whichever modes still carry the heat, so more scattering can raise them.", "The carriers' speed along a direction is only its part that way, and the figures that name no direction are of the mean.", "Branches are counted from the lowest at each wavevector.", "The phonons' mesh has 225 wavevectors, and a listed mode's share of the heat is that of all its equivalent wavevectors together. The modes nearest Γ also stand for the longer waves that the mesh misses, so their shares, and those of the lowest frequencies, depend on the mesh. The four-phonon rates are sampled at random, so the lifetime and share of a mode that is scattered mostly that way can be far off.", "Tunnelling between branches is in the conductivity, and is left out of the shares of the heat and of the medians.", "The grains' walls are taken to scatter every phonon. The values by axis within one grain have the bulk crystal's tunnelling.", "An element's sites are numbered in the order in which the structure lists them.", "Wavevectors q are in the reciprocal axes of the conventional cell.", "The remaining notes are on the crystal's structure and ground state.", "The gap in r²SCAN+rVV10 is typically 20 to 30% too narrow, by our tests."], "structure": {"cell": {"a": 9.1, "b": 4.899, "c": 7.108}, "sites": [["P", "4c", 0.0943, 0.25, 0.1581], ["P", "4c", 0.2619, 0.25, 0.7972], ["O", "4c", 0.1425, 0.25, 0.6635], ["O", "4c", 0.2257, 0.25, 0.0146], ["O", "4c", 0.4443, 0.25, 0.4133], ["O", "8d", 0.1299, 0.0017, 0.2905]], "relaxed_in": "r²SCAN+rVV10", "starting_structure": "a measured one from the Crystallography Open Database"}, "values": {"conductivity_W_per_m_K": 4.0, "conductivity_by_axis_W_per_m_K": {"a": 2.1, "b": 7.1, "c": 2.9}, "isotopically_pure_conductivity_W_per_m_K": 4.1, "conductivity_in_100_nm_grains_W_per_m_K": 3.6, "conductivity_by_axis_within_one_100_nm_grain_W_per_m_K": {"a": 1.8, "b": 6.4, "c": 2.6}, "frequency_below_which_heat_is_carried_in_100_nm_grains_cm-1": {"50%": 129, "90%": 505}, "percent_of_heat_by_the_lowest_three_branches_in_100_nm_grains": 37, "lattice_thermal_diffusivity_mm2_per_s": 1.3, "isochoric_heat_capacity_MJ_per_m3_K": 3.02, "heat_carriers": {"median_free_path_nm": 6.1, "median_speed_km_per_s": 3.4, "median_lifetime_ps": 2.0, "percent_of_heat_capacity_that_carries_half_the_heat": 2.4}, "heat_carriers_along_the_best_direction": {"median_speed_km_per_s": 3.2, "median_lifetime_ps": 1.2, "percent_of_heat_capacity_that_carries_half_the_heat": 2.4}, "heat_carriers_along_the_worst_direction": {"median_speed_km_per_s": 2.5, "median_lifetime_ps": 4.6, "percent_of_heat_capacity_that_carries_half_the_heat": 0.35}, "frequency_below_which_heat_is_carried_cm-1": {"50%": 101, "90%": 466}, "percent_of_heat_by_frequency_cm-1": {"0 to 100": 49, "100 to 200": 19, "200 to 300": 9, "300 to 400": 9, "400 to 500": 5, "500 to 600": 2, "600 to 700": 1, "700 to 800": 2, "over 800": 4}, "percent_of_heat_by_branch": {"1": 17, "2": 15, "3": 11, "4": 7, "5": 4, "6": 2, "7 to 84": 45}, "modes_that_carry_the_most_heat": [{"branch": 2, "at": "q = (0, 1/9, 0)", "equivalent_wavevectors": 2, "frequency_cm-1": 34, "speed_km_per_s": 4.7, "lifetime_ps": 21, "percent_of_heat": 2.6}, {"branch": 1, "at": "q = (1/5, 1/9, 0)", "equivalent_wavevectors": 4, "frequency_cm-1": 40, "speed_km_per_s": 4.2, "lifetime_ps": 14, "percent_of_heat": 2.4}, {"branch": 3, "at": "q = (0, 1/9, 1/5)", "equivalent_wavevectors": 4, "frequency_cm-1": 83, "speed_km_per_s": 6.0, "lifetime_ps": 4.3, "percent_of_heat": 1.8}, {"branch": 3, "at": "q = (1/5, 0, 0)", "equivalent_wavevectors": 2, "frequency_cm-1": 35, "speed_km_per_s": 4.5, "lifetime_ps": 14, "percent_of_heat": 1.6}, {"branch": 4, "at": "q = (1/5, 1/9, 0)", "equivalent_wavevectors": 4, "frequency_cm-1": 79, "speed_km_per_s": 6.1, "lifetime_ps": 3.9, "percent_of_heat": 1.5}, {"branch": 1, "at": "q = (1/5, 1/9, 1/5)", "equivalent_wavevectors": 8, "frequency_cm-1": 48, "speed_km_per_s": 3.4, "lifetime_ps": 6.5, "percent_of_heat": 1.4}, {"branch": 4, "at": "q = (1/5, 1/9, 1/5)", "equivalent_wavevectors": 8, "frequency_cm-1": 92, "speed_km_per_s": 4.7, "lifetime_ps": 3.4, "percent_of_heat": 1.4}, {"branch": 1, "at": "q = (0, 1/9, 0)", "equivalent_wavevectors": 2, "frequency_cm-1": 28, "speed_km_per_s": 3.6, "lifetime_ps": 19, "percent_of_heat": 1.4}], "heat_capacity_weighted_anharmonic_linewidth_percent_of_frequency": 2.9, "cubic_forces_at_classical_thermal_displacements_percent_of_harmonic": 18, "four_phonon_percent_of_heat_carrying_phonons_scattering": 22, "tunnelling_percent_of_conductivity": 15}, "ground_state": {"method": "r²SCAN+rVV10", "program": "dft", "energy_above_hull_meV_per_atom": 0, "magnetic_order": "none"}, "notes_on_the_results": {"notes": ["The conductivity would be 29% higher without four-phonon scattering, and unchanged in the relaxation-time approximation.", "Our own correction for the longest sound waves, which phono3py's mesh samples poorly, gives 9% of the conductivity.", "Tunnelling isn't calculated again for the mean values without four-phonon scattering, with one isotope of each element and in grains, but is held at 0.59 W/(m K).", "By the fitted force constants, the lowest optical mode at Γ is 63 cm⁻¹, moving the atoms mostly along c, with 56% of its kinetic energy on O (24% on O4 and 16% on O2) and 44% on P (30% on P2 and 14% on P1); and the lowest mode of the waves that double the cell, at q = (1/2, 0, 0), is 47 cm⁻¹, moving the atoms mostly along c, with 55% of its kinetic energy on O (23% on O4 and 14% on O2) and 45% on P (25% on P2 and 19% on P1).", "A separate calculation of its harmonic spectrum, by frozen waves, found no imaginary mode at its own wavevectors."]}, "run_times": {"this_property": ["Drawing of randomly displaced supercells: 3 s on 4 vCPUs (AMD EPYC).", "r²SCAN+rVV10 single point, 54 runs: from 7 s (84 atoms, 4 k-points) to 25 s (140 atoms, 6 k-points) on 16 vCPUs (AMD EPYC), summing to 12 min.", "r²SCAN DFPT permittivity and Born charges with their ground state (28 atoms, 36 k-points, further k-points of its own for the field's response): 15 s on 16 vCPUs (AMD EPYC).", "phono3py and FourPhonon, phonon Boltzmann transport with three-phonon scattering and randomly sampled four-phonon processes, after a fit of force constants to given forces (28 atoms, 225 three-phonon q-points): 4.5 min on 16 vCPUs (Intel Xeon).", "Together these used 4.5 vCPU-hours."]}}